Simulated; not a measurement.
{"property": "adsorption energy beyond DFT", "adsorbate": "Mo(CO)6", "adsorbate_name": "hexacarbonylmolybdenum", "adsorbate_formula": "C6MoO6", "surface": "TiN(111), with a full layer of O in the places of the next N, and H on one O in three", "series": ["Adsorption of compounds of Mo on TiN(111), with a full layer of O in the places of the next N, and H on one O in three, changing the ligands", "Adsorption of Mo(CO)6 on the metals, nitrides and oxides that meet in selective deposition, changing the surface", "Adsorption of Mo(CO)6 on TiN(111), changing how the surface is ended"], "definition": "The energy of the slab with one adsorbate, less those of the relaxed clean slab and the free adsorbate, so that a negative one means binding. It has no zero-point, thermal or spin–orbit term.", "slab": "The slab was cut from the bulk crystal, with 7 atomic layers, of which 4 are Ti. The lowest 3 are held at the bulk's places. A held layer of O covers its back. Its cell has 48 Ti, 36 N, 24 O and 4 H, and one adsorbate on one side, which is 1.08 per nm².", "structures": "A value beyond DFT is from single points on r²SCAN+rVV10's lattice and structures, and not at its own minimum. The structure with the adsorbate is the lowest found in which it stays whole, from poses that learned potentials proposed. No atom of it is within bonding distance of the surface. It accepts 3 hydrogen bonds.", "methods": {"RPA": "Exact exchange and the RPA's correlation on PBEsol's orbitals, with PAW, cutoffs of 570 eV for the orbitals and 200 eV for the response, and the DFT code's own corrections for that cutoff and for the mesh. It takes the whole slab, without spin, in a cell 28 Å high, with a shifted 2×2 mesh, and the free adsorbate in a box. The slab has Fermi–Dirac smearing of 0.1 eV.", "the functionals": "Plane-wave PAW DFT, with a dipole correction and Gaussian smearing of 0.2 eV, extrapolated to none. r²SCAN+rVV10 relaxed the slabs at a cutoff of 570 eV with a shifted 2×2 mesh, and their energies are single points with a shifted 3×3 mesh. rev-vdW-DF2 and vdW-DF2 each relaxed the lowest structure and its references again, with no search of its own (so a looser form may be lower in it) and with the slab scaled to its own lattice, at 510 eV (570 for vdW-DF2). The free adsorbate is in a box, at Γ with 0.01 eV of smearing, relaxed from a conformer that the learned potential OrbMol chose. The DFT code's cutoffs are the middle of a smooth edge, and its single points have its search for lower electronic states. The slab's runs have no spin, and that with the adsorbate was tested for a magnetic state."}, "known_errors": {"beyond DFT": "This sort of face and adsorbate is unchecked against measurements. In tests of convergence alone, a finer mesh or a higher response cutoff moved the RPA by 0.01 eV (1%) on average.", "the functionals": "This sort of face wasn't checked against measurements. On others r²SCAN+rVV10 mostly bound small adsorbates too strongly, with mean errors of 23% for atoms, radicals and CO on bare metals, 31% for other molecules there and 41% on bare conducting compounds. Against the RPA on its own structures, on Cu, Ru, Mo and TiN, r²SCAN+rVV10 bound molecules more strongly by 0.42 eV on average (44%, in 38 cases), and atoms and radicals by 0.45 eV (12%, in 17). rev-vdW-DF2 did so by 21% and 13%. In 70 random cases, two searches that were at least as thorough as this one differed by over 0.05 eV in five (by up to 1.2 eV, or about 50%), and in a sixth only one of them found a minimum with the molecule whole. So a lower structure is missed in a few per cent or more. In 25 cases, 1.3 to 2 times the area moved the energy by 0.02 eV on average (1%), and 0.19 at most. On ten metallic faces two more held layers moved CO's and O's energies by 0.06 eV on average (2%), and by 0.13 at most."}, "notes": ["The full, ordered layer is an idealised ending."], "adsorption_energy_eV": {"RPA": -0.41, "r²SCAN+rVV10": -0.52, "rev-vdW-DF2": -0.45, "vdW-DF2": -0.5}, "agreement": "All the methods agree on the sign.", "structure": {"about": "In Å, from the slab's nearest atom, with z along the outward normal.", "cell_ang": [[10.347, 0.0, 0.0], [-5.174, 8.961, 0.0], [0.0, 0.0, 31.0]], "adsorbate": ["Mo 2.59 1.44 3.72", "C 1.11 0.63 2.56", "O 0.28 0.17 1.93", "C 1.15 2.31 4.92", "O 0.36 2.80 5.57", "C 2.62 3.11 2.55", "O 2.63 4.07 1.92", "C 2.56 -0.24 4.91", "O 2.54 -1.18 5.56", "C 4.02 0.57 2.55", "O 4.84 0.08 1.92", "C 4.07 2.25 4.91", "O 4.89 2.70 5.56"], "nearest_atoms_of_the_slab": ["H 0.00 0.00 0.00", "H 5.23 -0.01 0.00", "H 2.62 4.52 0.00", "O 5.21 0.02 -0.96", "O 0.03 0.02 -0.96", "O 2.62 4.51 -0.96", "O 2.62 1.51 -1.04", "O 2.62 -1.47 -1.05", "O 5.21 3.01 -1.05", "O 0.04 3.01 -1.05"]}, "run_times": ["the RPA on PBEsol's orbitals, in the DFT code, 2 runs (112 to 125 atoms): 222 to 228 s each on one H200.", "the RPA on PBEsol's orbitals, for the free adsorbate, in the DFT code (13 atoms): 70 s on one H200."]}